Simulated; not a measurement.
{"formula": "PbSnTe2", "space_group": "R3m", "property": "second-order optical susceptibility", "method": {"name": "r²SCAN perturbation theory to third order, for the electrons at low frequency with the ions held, on the structure from r²SCAN+rVV10", "program": "The DFT code, with our own scripts for the figures over directions", "known_error": "In our tests on CdTe, ZnGeP₂, GaAs and ZnO, whose gaps in r²SCAN are under 1.5 eV, the largest entries were 1.2, 1.2, 1.35 and 3.2 times those measured with infrared light (ZnO's by Zu et al., arXiv:2304.14532), and a smaller entry was far rougher."}, "notes": ["The response has local fields but no excitons, and keeps r²SCAN's own gap, which is about 0.4 eV on its k-mesh, though a mesh can miss the band edges.", "d is half of χ⁽²⁾, in Voigt's notation with x along a and z along c. Symmetry, and Kleinman's at low frequency, gives the entries that aren't listed, and all change sign in the inverted crystal.", "A powder's d is Kurtz and Perry's root mean square over orientations, which ignores phase matching. The largest d is a size, without its sign.", "Where a cation has a lone pair, as Pb, Bi and Sn can, r²SCAN can greatly overstate the polar distortion, as it did in PbTiO₃ and Sn₂P₂S₆.", "The tests that give the known error had no compound of Pb.", "The remaining notes are on the crystal's structure and ground state.", "Without spin–orbit coupling, the gap in r²SCAN+rVV10 of a compound of Pb, Bi or Po can be far wider than the real one, as it is in PbTe and Bi₂Te₃.", "With spin–orbit coupling a gap in r²SCAN+rVV10 is usually too narrow, so it needn't be nearer the real one than the gap without."], "caution": "Some of these results are doubtful; see the notes after them.", "structure": {"cell": {"a": 4.42, "c": 24.235}, "sites": [["Pb", "3a", 0, 0, 0], ["Sn", "3a", 0, 0, 0.172], ["Te", "3a", 0, 0, 0.5937], ["Te", "3a", 0, 0, 0.7713]], "relaxed_in": "r²SCAN+rVV10", "starting_structure": "a calculated one from the Alexandria database"}, "values": {"powder_d_pm_per_V": 368, "largest_d_with_pump_and_harmonic_polarised_alike_pm_per_V": 756, "light_polarised_for_that_d": "along c", "d_pm_per_V": {"d33": 756, "d31": 102, "d22": -80.2}, "refractive_indices_for_light_polarised": {"across c": 4.332, "along c": 4.713}, "miller_ratio_pm_per_V": 0.054}, "ground_state": {"method": "r²SCAN+rVV10", "program": "dft", "energy_above_hull_meV_per_atom": 58, "magnetic_order": "none"}, "notes_on_the_results": {"notes": ["Miller's ratio is the powder's d over the cube of the mean linear susceptibility. The run bounds its own numerical error at 0.59 pm/V in an entry of d.", "Spin–orbit coupling, which this response leaves out, closes the crystal's calculated gap, and if it closes the real one these values don't hold.", "The remaining notes are on the crystal's structure and ground state.", "Another structure of this formula, one from the Materials Project in space group R-3m, lies 53 meV per atom below the crystal."]}, "run_times": {"this_property": ["r²SCAN DFPT Raman tensors and χ⁽²⁾ with their ground state (4 atoms, 5×5×5 k-mesh, 14×14×14 k-mesh for the density and further k-points of its own for the field's response): 5.7 min on 16 vCPUs (AMD EPYC)."]}}